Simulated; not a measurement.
{"formula": "Gd6CoCl10", "space_group": "P-1", "property": "band gap", "method": {"name": "HSE06, without phonons or spin–orbit coupling", "program": "dft", "known_error": "In our tests on 44 magnetic insulators of 3d metals, HSE06 missed the measured gap, mostly an edge of absorption, by 0.7 eV on average, and was usually too wide."}, "notes": ["Whether the gap is direct is judged in the zone of the magnetic cell, which is twice as large as the crystal's primitive cell and folds its bands.", "HSE06 can hold up moments and open a false gap in a compound that is really a metal, as many with one d electron or a mixed valence are.", "HSE06 with spin–orbit coupling isn't set up here for magnets.", "The remaining notes are on the crystal's structure and ground state.", "r²SCAN+rVV10 can choose the wrong magnetic order, or give one to a crystal that really has none."], "structure": {"cell": {"a": 7.076, "b": 8.819, "c": 8.661, "alpha": 110.09, "beta": 107.58, "gamma": 97.09}, "sites": [["Gd", "2i", 0.021, 0.9005, 0.6974], ["Gd", "2i", 0.1368, 0.7488, 0.0515], ["Gd", "2i", 0.3799, 0.1977, 0.1541], ["Co", "1a", 0, 0, 0], ["Cl", "2i", 0.0935, 0.8308, 0.3735], ["Cl", "2i", 0.1926, 0.6392, 0.7313], ["Cl", "2i", 0.2557, 0.4576, 0.0806], ["Cl", "2i", 0.3733, 0.2831, 0.4789], ["Cl", "2i", 0.4439, 0.0783, 0.8234]], "relaxed_in": "r²SCAN+rVV10", "starting_structure": "a calculated one from the Materials Project"}, "values": {"band_gap_eV": 0.91, "gap_type": "indirect", "least_direct_gap_eV": 0.94, "band_gap_with_spin_orbit_eV": null}, "ground_state": {"method": "r²SCAN+rVV10", "program": "dft", "energy_above_hull_meV_per_atom": 0, "band_gap_eV": 0.41, "magnetic_order": "antiferromagnetic"}, "run_times": {"this_property": ["HSE06 single point with band energies (34 atoms, 6 k-points, bands at 6 k-points, spin-polarised): 2.3 min on 32 vCPUs (AMD EPYC).", "PBEsol+U single point, 6 runs (34 atoms, 4 k-points, spin-polarised): 23 to 40 s each on 4 vCPUs (AMD EPYC), summing to 3.2 min.", "PBEsol+U search for the lowest filling of the orbitals (34 atoms, 4 k-points, spin-polarised, light settings): 74 s on 4 vCPUs (AMD EPYC).", "HSE06 single point with band energies (34 atoms, 6 k-points, bands at 6 k-points, spin-polarised): 21 min on 32 vCPUs (AMD EPYC).", "Together these used 13 vCPU-hours."]}}